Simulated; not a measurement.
{"formula": "Y3Se", "space_group": "P-6m2", "property": "magnetic ground state among collinear orders", "method": {"name": "r²SCAN+rVV10", "program": "dft", "known_error": "On metals with no moment on V to Ni or in an f shell in our tests, it told rightly whether a magnet has a net moment or is an antiferromagnet in 4 of 7, gave moments to 7 of 18 that have no magnetic order, and made weak magnets' moments several times too large. Its competing phases and elements may have used any of our builds. Put on one zero, their energies agreed within 0.13 meV per atom in nine of ten, but about one magnetic run in fifty ended in another state."}, "notes": ["The moments are spins alone, and a site's is that within a sphere whose radius is about 0.4 of its atom's shortest bond.", "A label such as Y1 counts that element's sites, in the structure's order.", "r²SCAN+rVV10 can give a metal moments that are too large, or that the real one lacks, and can choose the wrong order."], "caution": "Some of these results are doubtful; see the notes after them.", "values": {"magnetic_order": "antiferromagnetic", "kind_of_order_is_decided_in_this_method": false, "net_moment_μB_per_formula_unit": 0.0, "site_moments_μB": {"Y1": [0.29, -0.29], "Y2": [0.03, -0.03]}, "list_of_orders": [{"order": "parallel spins", "energy_meV_per_magnetic_atom": 0}, {"order": "the ground state's order (spins opposed in none of the Y1–Y1 pairs at 6.48 Å and all at 9.64 Å)", "energy_meV_per_magnetic_atom": 1.3}, {"order": "spins opposed in all of the Y1–Y1 pairs at 6.48 Å and none at 9.64 Å (0.3 μB on only half of the Y)", "energy_meV_per_magnetic_atom": 34}, {"order": "no moments", "energy_meV_per_magnetic_atom": 79}]}, "structure": {"cell": {"a": 3.741, "c": 9.639}, "sites": [["Y", "1a", 0, 0, 0], ["Y", "2h", "1/3", "2/3", 0.2978], ["Se", "1b", 0, 0, 0.5]], "relaxed_in": "r²SCAN+rVV10", "starting_structure": "a calculated one from the Alexandria database"}, "ground_state": {"method": "r²SCAN+rVV10", "program": "dft", "energy_above_hull_meV_per_atom": 88}, "notes_on_the_results": {"notes": ["By their coarse meshes of k-points, the list's energies can be several meV off.", "Another structure of this formula, one from Alexandria in space group R-3m, lies 46 meV per atom below the crystal.", "The magnetic order is undecided, since the lowest states are too close to rank with confidence. One of them has a net moment of 0.8 μB per formula unit, and the values are for another. Spins are parallel out to 7.48 Å, and opposed in all of the Y1–Y1 pairs at 9.64 Å and in none at 9.90 Å. The spins form alternating (001) layers, 9.6 Å apart.", "This is the lowest state found from six collinear starts. The list's distances and energies, per magnetic atom, are from rougher runs with fewer k-points, on the structure relaxed from parallel spins. With the full k-points, and relaxed only where that promised a gain, this state lies 1.8 meV per magnetic atom below parallel spins. Relaxing this order promised next to no gain, so its structure is the one to which the parallel start relaxed. The atoms that count as magnetic here are 1/3 of the Y."]}}